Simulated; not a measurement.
{"formula": "Ca3LaZn4", "space_group": "P4/mmm", "property": "magnetic ground state among collinear orders", "method": {"name": "r²SCAN", "program": "dft", "known_error": "On metals with no moment on V to Ni or in an f shell in our tests, it told rightly whether a magnet has a net moment or is an antiferromagnet in 4 of 7, gave moments to 7 of 18 that have no magnetic order, and made weak magnets' moments several times too large. Its competing phases and elements may have used any of our builds. Put on one zero, their energies agreed within 0.13 meV per atom in nine of ten, but about one magnetic run in fifty ended in another state."}, "notes": ["The moments are spins alone, and a site's is that within a sphere whose radius is about 0.4 of its atom's shortest bond.", "The polarisation is averaged over about 0.1 eV."], "caution": "Some of these results are doubtful; see the notes after them.", "values": {"magnetic_order": "ferromagnetic", "kind_of_order_is_decided_in_this_method": false, "net_moment_μB_per_formula_unit": 0.25, "magnetisation_T": 0.015, "site_moments_μB": {"La": 0.11}, "spin_polarisation_at_fermi_level_percent": 7, "list_of_orders": [{"order": "parallel spins", "energy_meV_per_magnetic_atom": 0}, {"order": "no moments", "energy_meV_per_magnetic_atom": 10.5}]}, "structure": {"cell": {"a": 3.681, "c": 14.751}, "sites": [["Ca", "1a", 0, 0, 0], ["Ca", "2g", 0, 0, 0.2455], ["La", "1b", 0, 0, 0.5], ["Zn", "2h", 0.5, 0.5, 0.1221], ["Zn", "2h", 0.5, 0.5, 0.369]], "relaxed_in": "r²SCAN", "starting_structure": "a guess, made by putting other elements into a known structure and scaling its cell"}, "ground_state": {"method": "r²SCAN", "program": "dft", "energy_above_hull_meV_per_atom": 31}, "notes_on_the_results": {"notes": ["By their coarse meshes of k-points, the list's energies can be several meV off.", "Another structure of this formula, one from Alexandria in space group P4/mmm too but with its atoms arranged differently, lies 17 meV per atom below the crystal.", "The magnetic order is undecided, since a rougher run with opposed spins, which are slight within the atomic spheres, ended near or below parallel spins and wasn't followed up. The values are for the lowest of the other states. DFT often gives a metal weak moments that the real one lacks, so this one's may not be real.", "No state is clearly lower than this one, of those found from six collinear starts. The list's distances and energies, per La, are from rougher runs with fewer k-points, on the structure relaxed from parallel spins. With the full k-points, and relaxed only where that promised a gain, the best other state lies 8.4 meV per La higher. One rougher run, whose opposed spins are slight within the atomic spheres, ended 0.4 meV per La below parallel spins, and isn't counted among the other states. So parallel spins may lead by less or not at all."]}}